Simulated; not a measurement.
{"formula": "Zr3TaPd12", "space_group": "P4/mmm", "property": "Bader charges", "method": {"name": "r²SCAN, with Bader's analysis of the density", "program": "our DFT code", "known_error": "In our tests on over 100 crystals, our DFT code's and VASP's mean charges of an element differed by 0.01 e in the median, and by about 0.3 e at most, in perchlorates, where our DFT code's match a calculation with all the electrons."}, "notes": ["Sites are numbered by element in the order of the structure's list, and are given only where an element's atoms differ by 0.05 e or more.", "A Bader charge is not an oxidation state: in a salt it's usually smaller, and in an alloy it also counts how the atoms share the space.", "Our own script averages the atoms' charges, and gives any maximum of the density on a bond between two like atoms of a non-metal or metalloid to those atoms.", "Electrons between the atoms, as in an electride, count as an atom's unless the density has a maximum there.", "The values leave out spin–orbit coupling.", "The remaining notes are on the crystal's structure and ground state.", "The magnetic orders were compared without spin–orbit coupling, which is strong on Ta, and can change which is lowest."], "caution": "The crystal's structure or ground state is in some doubt; see the notes after the results.", "structure": {"cell": {"a": 3.984, "c": 15.935}, "sites": [["Zr", "1a", 0, 0, 0], ["Zr", "2g", 0, 0, 0.2512], ["Ta", "1b", 0, 0, 0.5], ["Pd", "1c", 0.5, 0.5, 0], ["Pd", "1d", 0.5, 0.5, 0.5], ["Pd", "2h", 0.5, 0.5, 0.2526], ["Pd", "4i", 0, 0.5, 0.1259], ["Pd", "4i", 0, 0.5, 0.3787]], "relaxed_in": "r²SCAN", "starting_structure": "a calculated one from the Alexandria database"}, "values": {"mean_charges_e": {"Zr": 1.8, "Ta": 1.52, "Pd": -0.58}, "charges_of_unlike_sites_e": {"Pd1": -0.61, "Pd2": -0.49, "Pd3": -0.6, "Pd4": -0.6, "Pd5": -0.55}, "mean_basin_volumes_Å3": {"Zr": 12.5, "Ta": 13.4, "Pd": 16.8}}, "ground_state": {"method": "r²SCAN", "program": "our DFT code", "energy_above_hull_meV_per_atom": 71, "magnetic_order": "ferromagnetic", "kind_of_order_is_decided_in_this_method": false}, "notes_on_the_results": {"notes": ["The remaining notes are on the crystal's structure and ground state.", "The magnetic order is undecided, since the lowest states are too close to rank with confidence. DFT often gives a metal weak moments that the real one lacks, so this one's may not be real.", "Spin–orbit coupling takes the ground state's largest spin moment from 0.32 to 0.14 μB."]}, "run_times": {"this_property": ["Our DFT code, r²SCAN single point with Bader charges (16 atoms, 1,152 k-points, spin-polarised): 4.0 min on 16 vCPUs (Intel Xeon)."]}}